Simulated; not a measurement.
{"title": "Sn (second layer) + Si (top layer) → Sn (top layer) + Si (second layer), on Si(001)-2×1", "sort": "direct exchange between the top two layers", "process": "epitaxy on Si from the vapour, or its doping, pretreatment or contamination", "equation": "Sn (second layer) + Si (top layer) → Sn (top layer) + Si (second layer)", "surface": "Si(001)-2×1: rows of dimers, eight to a cell. It is clean.", "series": [{"series": "direct exchange between the top two layers, as the dopant changes (crystal: Si; face: (001)-2×1; cover: none)", "what_changes": "the dopant", "here": "Sn"}, {"series": "direct exchange between the top two layers, as the crystal changes (dopant: Sn; face: (001)-2×1; cover: none)", "what_changes": "the crystal", "here": "Si"}, {"series": "direct exchange between the top two layers, as the cover changes (dopant: Sn; crystal: Si; face: (001)-2×1)", "what_changes": "the cover", "here": "none"}, {"series": "direct exchange between the top two layers, as the strain changes (dopant: Sn; crystal: Si; face: (001)-2×1; cover: none)", "what_changes": "the strain", "here": "none"}, {"series": "direct exchange between the top two layers, as the top layers change (dopant: Sn; crystal: Si; face: (001)-2×1; cover: none)", "what_changes": "the top layers", "here": "the crystal's own"}], "method": {"slab": "The slab has 7 atomic layers, and was built at the bulk's r²SCAN+rVV10 lattice constants. Its lowest two layers are held, as is the underside's ending of H. The top's reconstruction and cover were chosen, and weren't tested against others. For this record DFT relaxed all but the 64 held atoms of the slab's 144 (SnSi₁₁₁H₃₂), in a periodic cell of 15.37 by 15.37 Å at 90° (2.36 nm²) that is 22.5 Å high.", "dft": "Plane-wave PAW DFT in our DFT code, with a cutoff of 510 eV (around which the plane waves fade out), the single k-point (0.25, 0.25), Gaussian smearing of 0.02 eV and a dipole correction. Structures were converged on r²SCAN+rVV10's own forces, to 0.03 eV/Å unless a doubt says otherwise, by our optimiser, in which a learned potential only chooses the next point. Each energy is then a single point with a search for lower electronic states, magnetic ones included. The values in HSE06-D3(BJ), rev-vdW-DF2 and RPBE are such single points on r²SCAN+rVV10's structures, and not those methods' own minima or saddles. RPBE has no dispersion term, so can put a state that dispersion binds, as it does a large adsorbed molecule, far too high.", "search": "Paths were searched with the potential PET-MAD (PET-MAD-S 1.6, learned from r²SCAN without spin), with D3(BJ) added. It relaxed 32 chains of images to 2 given ends, and found 32 paths, repeats included. 3 of the lowest paths were then tried in DFT. The record gives one that runs downhill from the gas if there is one, and otherwise the lowest, preferring those without side reactions. Each saddle has a negative curvature in DFT, and was followed down on both sides. A lower path, or another reaction altogether, may exist.", "zero_point_terms": "They are harmonic, from the vibrations of 7 atoms at and around the reacting bonds, with all the others held. Each is for r²SCAN+rVV10's own states, and needn't suit a method whose value is between others.", "warnings": "The optimiser's points go through the program's interface for dynamics, which can warn of a trajectory's energy whenever the search jumps to an unrelated structure. A real change of electronic state at a given structure shows against its single point, and is then listed as a doubt."}, "known_errors": ["This sort of step hasn't been checked against measurements. Where 17 of our saddles' energies from the gas were set against experiments, mostly for small molecules on silicon and metals, r²SCAN+rVV10 was off by 0.38 eV on average (70% of their mean size), and too low in 16. On the same structures the error was 0.30 eV (55%) in rev-vdW-DF2, 0.28 eV (51%) in RPBE.", "In 94 random steps of this kind, a second search with two to four times the tries found a path more than 0.1 eV lower, or one with no barrier, in 6, where barriers averaged 1.0 eV. Six slower ones hadn't ended, and neither search can find a mechanism that wasn't among its routes.", "On our structures, mostly of non-metals, VASP's single points repeated 133 of r²SCAN+rVV10's barriers to 0.008 eV on average (1% of their mean size), and 159 reaction energies to 0.012 eV (1%). A finer k-mesh moved such values by under 0.01 eV on average (under 1%), and by 0.17 eV at most.", "Energies are electronic ones, extrapolated to no smearing, with no zero-point, thermal or entropy terms and no spin–orbit coupling. They hold for this slab and coverage, and the slab's size wasn't varied for this case."], "doubts": ["Some of these results are doubtful; see the notes after them."], "reacting_bonds": {"site_and_mechanism": "the two bonded atoms swap places directly, with no adatom or vacancy to help"}, "outcome": "5 saddles were found on the path.", "values": [{"quantity": "barrier", "definition": "The energy of saddle 3 less that of the surface before the step. It's the path's largest rise from a minimum to a later saddle.", "eV": {"r²SCAN+rVV10": 1.12, "HSE06-D3(BJ)": 1.17, "rev-vdW-DF2": 0.85, "RPBE": 0.88}, "agreement": "The slab's 3 methods with dispersion span 0.32 eV, or 29% of r²SCAN+rVV10's value.", "zero_point_term_to_add_eV": {"r²SCAN+rVV10": -0.04}}, {"quantity": "reverse barrier", "definition": "The energy of saddle 3 less that of the path's end. It's the largest such rise on the way back from the path's end.", "eV": {"r²SCAN+rVV10": 1.57, "HSE06-D3(BJ)": 1.57, "rev-vdW-DF2": 1.29, "RPBE": 1.37}, "agreement": "The slab's 3 methods with dispersion span 0.28 eV, or 18% of r²SCAN+rVV10's value.", "zero_point_term_to_add_eV": {"r²SCAN+rVV10": -0.04}}, {"quantity": "reaction energy", "definition": "The energy of the path's end less that of the surface before the step. It's negative where the step releases energy. The product is the minimum in which this path ends, and may not be the lowest.", "eV": {"r²SCAN+rVV10": -0.45, "HSE06-D3(BJ)": -0.4, "rev-vdW-DF2": -0.45, "RPBE": -0.49}, "agreement": "The slab's 3 methods with dispersion agree on the sign, and span 0.05 eV, or 11% of r²SCAN+rVV10's value. RPBE, without dispersion, has the same sign as r²SCAN+rVV10.", "zero_point_term_to_add_eV": {"r²SCAN+rVV10": 0.0}}, {"quantity": "reaction energy to the lowest product found", "definition": "The same equation's energy, to the lowest product of a separate search over sites and conformers, which was built by rule and relaxed by DFT. No path to that product was calculated. This case's series take this value. In it Sn23 is bonded to Si8, Si19 and Si7; Si7 is bonded to Si11, Si38, Si39 and Sn23.", "eV": {"r²SCAN+rVV10": -0.7, "HSE06-D3(BJ)": -0.67, "rev-vdW-DF2": -0.75, "RPBE": -0.78}, "agreement": "The slab's 3 methods with dispersion agree on the sign, and span 0.08 eV, or 11% of r²SCAN+rVV10's value. RPBE, without dispersion, has the same sign as r²SCAN+rVV10."}], "rate_constants": {"about": "log₁₀ of rates in s⁻¹ over one saddle at one site, by harmonic transition-state theory. Each takes its method's energies, and r²SCAN+rVV10's quantum vibrations of the atoms that the zero-point terms cover, with those under 50 cm⁻¹ raised to that. The spread is that of the methods with dispersion. It isn't the whole error, since tunnelling, other paths, anharmonic motion and the other atoms' entropy are left out. None is given where a barrier is too low for the theory, or from a molecule that the method binds by under 3kT. They haven't been checked against measurements, and aren't rates of growth or etching.", "tables": [{"of": "From the surface before the step over saddle 3.", "rates": [{"celsius": 400, "log10_per_second": {"r²SCAN+rVV10": 5.0, "HSE06-D3(BJ)": 4.7, "rev-vdW-DF2": 7.1, "RPBE": 6.9}, "spread_in_decades": 2.4}, {"celsius": 600, "log10_per_second": {"r²SCAN+rVV10": 7.0, "HSE06-D3(BJ)": 6.7, "rev-vdW-DF2": 8.6, "RPBE": 8.4}, "spread_in_decades": 1.9}, {"celsius": 800, "log10_per_second": {"r²SCAN+rVV10": 8.2, "HSE06-D3(BJ)": 7.9, "rev-vdW-DF2": 9.5, "RPBE": 9.3}, "spread_in_decades": 1.6}, {"celsius": 1000, "log10_per_second": {"r²SCAN+rVV10": 9.0, "HSE06-D3(BJ)": 8.8, "rev-vdW-DF2": 10.1, "RPBE": 10.0}, "spread_in_decades": 1.3}]}, {"of": "Backwards from the path's end over saddle 3.", "rates": [{"celsius": 400, "log10_per_second": {"r²SCAN+rVV10": 1.8, "HSE06-D3(BJ)": 1.8, "rev-vdW-DF2": 3.9, "RPBE": 3.3}, "spread_in_decades": 2.1}, {"celsius": 600, "log10_per_second": {"r²SCAN+rVV10": 4.5, "HSE06-D3(BJ)": 4.5, "rev-vdW-DF2": 6.1, "RPBE": 5.6}, "spread_in_decades": 1.6}, {"celsius": 800, "log10_per_second": {"r²SCAN+rVV10": 6.1, "HSE06-D3(BJ)": 6.2, "rev-vdW-DF2": 7.5, "RPBE": 7.1}, "spread_in_decades": 1.4}, {"celsius": 1000, "log10_per_second": {"r²SCAN+rVV10": 7.3, "HSE06-D3(BJ)": 7.3, "rev-vdW-DF2": 8.4, "RPBE": 8.1}, "spread_in_decades": 1.1}]}]}, "notes": ["HSE06-D3(BJ)'s values are less sure, since the program warned of the surface before the step, saddle 1, saddle 2, saddle 3, saddle 4, intermediate 4, saddle 5 and the path's end (dispersion reference change, gap may close).", "In rev-vdW-DF2 the atoms' moments differ much from r²SCAN+rVV10's in saddle 4.", "In RPBE the atoms' moments differ much from r²SCAN+rVV10's in saddle 4."], "states": {"about": "All of these are r²SCAN+rVV10's, unless a key names another method. An atom's number is its place in the cell, and a bonded neighbour is any atom within about 1.3 times the sum of the covalent radii, which at a saddle can be a mere contact. Energies count from the surface before the step, with any arriving gas far away. An imaginary wavenumber is from DFT's curvature along a direction that the optimiser's model gave, so its size is a lower limit. Bader's charges are left out where their basins were doubtful, and on a slab with covalent bonds between like atoms, where their signs can mislead. Löwdin's are on another scale, and are too positive by the electrons that their orbitals miss, as their mean shows. Atoms' moments are Hirshfeld's. A slab's gap and edges are those of the whole thin slab at its k-points, surface states and underside included, so they aren't the material's own. Those points omit Γ, so they can overstate even the slab's gap, and serve only to compare states. The dipole is the whole cell's, and is positive where its positive end is on top.", "in_order": [{"state": "the surface before the step", "is": "a minimum", "energy_eV": 0.0, "bonded_neighbours_Å": {"Si11": "Si27 2.33, Si12 2.33, Sn23 2.53", "Sn23": "Si11 2.53, Si38 2.58, Si7 2.59, Si39 2.65"}, "loewdin_charges_e": {"Si11": 0.18, "Sn23": 0.19, "mean of all atoms": 0.04}, "gap_eV": {"r²SCAN+rVV10": 0.62, "HSE06-D3(BJ)": 1.0}, "band_edges_from_the_vacuum_eV": {"r²SCAN+rVV10": {"highest_filled": -5.36, "lowest_empty": -4.73}, "HSE06-D3(BJ)": {"highest_filled": -5.52, "lowest_empty": -4.52}}, "dipole_e_Å": -0.32}, {"state": "the path's start", "is": "a minimum", "energy_eV": 0.0}, {"state": "saddle 1", "is": "a saddle", "energy_eV": 0.31, "imaginary_wavenumber_per_cm": 175, "bonded_neighbours_Å": {"Si11": "Si27 2.32, Si12 2.32, Sn23 2.52", "Sn23": "Si11 2.52, Si7 2.53, Si38 2.57, Si39 2.66"}, "loewdin_charges_e": {"Si11": 0.2, "Sn23": 0.14, "mean of all atoms": 0.04}, "moments_muB": {"cell": 0.0, "Si8": -0.28, "Si7": 0.26}, "gap_eV": {"r²SCAN+rVV10": 0.4, "HSE06-D3(BJ)": 0.72}, "dipole_e_Å": -0.3}, {"state": "intermediate 1", "is": "a minimum", "energy_eV": 0.26}, {"state": "saddle 2", "is": "a saddle", "energy_eV": 0.82, "imaginary_wavenumber_per_cm": 40, "bonded_neighbours_Å": {"Si11": "Si12 2.32, Si27 2.35, Si39 2.57, Sn23 2.55", "Sn23": "Si11 2.55, Si7 2.57, Si38 2.64"}, "loewdin_charges_e": {"Si11": 0.06, "Sn23": 0.14, "mean of all atoms": 0.04}, "moments_muB": {"cell": 0.0, "Si12": 0.48, "Sn23": -0.32, "Si8": -0.11}, "gap_eV": {"r²SCAN+rVV10": 0.38, "HSE06-D3(BJ)": 0.68}, "dipole_e_Å": -0.27, "other_bonds_since_the_reactants": "Si11–Si39 formed, and Sn23–Si39 parted"}, {"state": "intermediate 2", "is": "a minimum", "energy_eV": 0.68, "other_bonds_since_the_reactants": "Si11–Si39 and Si12–Si39 formed, and Sn23–Si39 parted"}, {"state": "saddle 3", "is": "a saddle", "energy_eV": 1.12, "imaginary_wavenumber_per_cm": 39, "bonded_neighbours_Å": {"Si11": "Si39 2.43, Si27 2.47, Si38 2.55, Si12 2.92, Sn23 2.60", "Sn23": "Si11 2.60, Si7 2.62"}, "loewdin_charges_e": {"Si11": 0.0, "Sn23": 0.26, "mean of all atoms": 0.04}, "gap_eV": {"r²SCAN+rVV10": 0.53, "HSE06-D3(BJ)": 0.84}, "dipole_e_Å": -0.13, "other_bonds_since_the_reactants": "Si11–Si38 and Si11–Si39 formed, and Sn23–Si38 and Sn23–Si39 parted"}, {"state": "intermediate 3", "is": "a minimum", "energy_eV": 0.66, "other_bonds_since_the_reactants": "Si11–Si38, Si11–Si39, Si12–Sn23 and Si12–Si39 formed, and Si11–Si12, Sn23–Si38 and Sn23–Si39 parted"}, {"state": "saddle 4", "is": "a saddle", "energy_eV": 0.88, "imaginary_wavenumber_per_cm": 91, "bonded_neighbours_Å": {"Si11": "Si39 2.35, Si38 2.39, Si7 2.62, Sn23 2.69", "Sn23": "Si11 2.69, Si7 2.78, Si12 2.82"}, "loewdin_charges_e": {"Si11": -0.01, "Sn23": 0.2, "mean of all atoms": 0.04}, "moments_muB": {"cell": 0.0, "Si12": 0.42, "Si8": -0.16, "Si3": -0.11}, "gap_eV": {"r²SCAN+rVV10": 0.37, "HSE06-D3(BJ)": 0.58}, "dipole_e_Å": -0.13, "other_bonds_since_the_reactants": "Si7–Si11, Si11–Si38, Si11–Si39 and Si12–Sn23 formed, and Si11–Si12, Si11–Si27, Sn23–Si38 and Sn23–Si39 parted"}, {"state": "intermediate 4", "is": "a minimum", "energy_eV": -0.36, "bonded_neighbours_Å": {"Si11": "Si39 2.34, Si38 2.38, Si7 2.38, Sn23 2.67", "Sn23": "Si12 2.65, Si27 2.66, Si11 2.67"}, "loewdin_charges_e": {"Si11": 0.01, "Sn23": 0.04, "mean of all atoms": 0.04}, "moments_muB": {"cell": 0.0, "Si15": -0.44, "Si16": 0.43}, "gap_eV": {"r²SCAN+rVV10": 0.53, "HSE06-D3(BJ)": 0.86}, "dipole_e_Å": -0.24, "other_bonds_since_the_reactants": "Si7–Si11, Si11–Si38, Si11–Si39, Si12–Sn23 and Sn23–Si27 formed, and Si7–Sn23, Si11–Si12, Si11–Si27, Sn23–Si38 and Sn23–Si39 parted"}, {"state": "saddle 5", "is": "a saddle", "energy_eV": -0.14, "imaginary_wavenumber_per_cm": 236, "bonded_neighbours_Å": {"Si11": "Si39 2.36, Si7 2.36, Si38 2.38, Sn23 2.57", "Sn23": "Si12 2.56, Si11 2.57, Si27 2.57"}, "loewdin_charges_e": {"Si11": 0.02, "Sn23": 0.23, "mean of all atoms": 0.04}, "moments_muB": {"cell": 0.0, "Sn23": 0.37, "Si12": -0.35}, "gap_eV": {"r²SCAN+rVV10": 0.27, "HSE06-D3(BJ)": 0.53}, "dipole_e_Å": -0.26, "other_bonds_since_the_reactants": "Si7–Si11, Si11–Si38, Si11–Si39, Si12–Sn23 and Sn23–Si27 formed, and Si7–Sn23, Si11–Si12, Si11–Si27, Sn23–Si38 and Sn23–Si39 parted"}, {"state": "the path's end", "is": "a minimum", "energy_eV": -0.45, "bonded_neighbours_Å": {"Si11": "Si7 2.36, Si38 2.38, Si39 2.38, Sn23 2.56", "Sn23": "Si27 2.56, Si11 2.56, Si12 2.62"}, "loewdin_charges_e": {"Si11": 0.0, "Sn23": 0.41, "mean of all atoms": 0.04}, "gap_eV": {"r²SCAN+rVV10": 0.61, "HSE06-D3(BJ)": 0.99}, "dipole_e_Å": -0.27, "other_bonds_since_the_reactants": "Si7–Si11, Si11–Si38, Si11–Si39, Si12–Sn23 and Sn23–Si27 formed, and Si7–Sn23, Si11–Si12, Si11–Si27, Sn23–Si38 and Sn23–Si39 parted"}]}, "structures": {"about": "Positions in Å of the reacting groups and the atoms that hold them, with the vacuum along +z. The slab is periodic in its plane, so two bonded atoms may be printed a cell apart. The minima and saddles are r²SCAN+rVV10's.", "the path's start": "Si7 8.42 3.56 15.49; Si11 8.77 7.77 14.67; Si12 11.02 7.74 15.29; Sn23 7.67 5.57 14.05; Si27 7.84 9.72 13.80; Si38 5.62 5.76 12.50; Si39 9.64 5.79 12.30", "saddle 1": "Si7 8.80 3.67 14.79; Si11 8.87 7.87 14.69; Si12 11.10 7.73 15.31; Sn23 7.64 5.77 14.02; Si27 7.84 9.76 13.82; Si38 5.59 5.77 12.47; Si39 9.67 5.79 12.31", "saddle 2": "Si7 8.82 3.65 14.61; Si11 8.66 7.47 14.32; Si12 10.88 7.66 14.97; Sn23 7.07 5.53 14.74; Si27 7.84 9.58 13.69; Si38 5.65 5.72 12.53; Si39 9.64 5.99 12.46", "saddle 3": "Si7 8.48 3.79 14.81; Si11 7.84 6.85 13.85; Si12 10.48 7.57 14.87; Sn23 6.68 5.46 15.72; Si27 7.72 9.30 13.61; Si38 5.85 5.89 12.58; Si39 9.60 5.91 12.47", "saddle 4": "Si7 8.46 4.17 15.01; Si11 7.84 6.34 13.70; Si12 10.97 7.48 15.19; Sn23 8.51 6.63 16.28; Si27 7.74 9.36 13.62; Si38 5.80 5.83 12.55; Si39 9.66 5.84 12.29", "saddle 5": "Si7 8.28 3.76 15.29; Si11 7.77 5.53 13.80; Si12 10.99 7.69 15.11; Sn23 8.43 7.69 15.03; Si27 7.77 9.84 13.80; Si38 5.76 5.74 12.55; Si39 9.58 5.76 12.30", "the path's end": "Si7 8.32 3.77 15.25; Si11 7.77 5.54 13.79; Si12 11.25 7.69 15.40; Sn23 8.69 7.69 14.84; Si27 7.77 9.84 13.79; Si38 5.75 5.75 12.55; Si39 9.61 5.77 12.30"}, "notes_on_the_results": {"doubts": ["In at least one state a bare dimer is flat, with opposed spins, where the clean face's are buckled. ", "The program warned of the lowest product in HSE06-D3(BJ) (dispersion reference change)."]}, "run_times": ["r²SCAN+rVV10 relaxation in our DFT code, with the learned potential PET-MAD choosing the steps, 6 runs (144 atoms): 72 to 106 s each on 16 vCPUs (AMD EPYC, Intel Xeon).", "r²SCAN+rVV10 single point in our DFT code, with a search for lower electronic states, 36 runs (144 atoms): 119 to 605 s each on 16 vCPUs (AMD EPYC, Intel Xeon).", "search for the step's paths with the learned potential PET-MAD and D3(BJ) (144 atoms): 3,108 s on 16 vCPUs (Intel Xeon).", "r²SCAN+rVV10 search for saddles and their ends in our DFT code, with the learned potential PET-MAD choosing the steps, 2 runs (144 atoms): 4,055 to 14,518 s each on 16 vCPUs (AMD EPYC).", "rev-vdW-DF2 single point in our DFT code, with a search for lower electronic states, 2 runs (144 atoms): 89 to 102 s each on 16 vCPUs (AMD EPYC, Intel Xeon).", "RPBE single point in our DFT code, with a search for lower electronic states, 2 runs (144 atoms): 51 to 62 s each on 16 vCPUs (AMD EPYC, Intel Xeon).", "HSE06-D3(BJ) single point in our DFT code, with a search for lower electronic states, 2 runs (144 atoms): 22 s each on one H200.", "rev-vdW-DF2 single points on 7 structures in our DFT code, with a search for lower electronic states (144 atoms): 1,702 s on 16 vCPUs (Intel Xeon).", "RPBE single points on 7 structures in our DFT code, with a search for lower electronic states (144 atoms): 873 s on 16 vCPUs (AMD EPYC).", "HSE06-D3(BJ) single points on 7 structures in our DFT code, with a search for lower electronic states (144 atoms): 161 s on one H200.", "r²SCAN+rVV10 force constants by finite differences in our DFT code, 8 runs (144 atoms): 480 to 3,730 s each on 16 vCPUs (AMD EPYC, Intel Xeon)."]}